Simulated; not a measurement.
{"formula": "ZnSe", "space_group": "R3m", "property": "spontaneous polarisation and its reversal", "method": {"name": "r²SCAN, by the Berry phase along a path from a relaxed non-polar structure, at 0 K", "program": "The DFT code, with our own scripts for that structure, the path, the branch and the barrier", "known_error": "The error of these figures isn't known, since our tests against measurement counted no such run."}, "notes": ["Of five far references that were found, DFT was given only the two that a learned potential, PET-OMat, chose after relaxing each itself. No value here is the potential's.", "References were sought only in the crystal's primitive cell. An antipolar order that needs a larger cell wasn't tried, and could lie far lower, even below the crystal.", "The search can miss a real ferroelectric, as in our tests it did NaNO₂, which reverses by turning its groups.", "The remaining notes are on the crystal's structure and ground state.", "The gap in r²SCAN is typically 20 to 30% too narrow, by our tests."], "caution": "Some of these results are doubtful; see the notes after them.", "values": {"spontaneous_polarisation_μC_per_cm2": null, "switching_barrier_upper_bound_meV_per_atom": null, "polar_well_depth_upper_bound_meV_per_atom": null, "ideal_switching_field_upper_bound_MV_per_cm": null}, "structure": {"cell": {"a": 4.004, "c": 58.965}, "sites": [["Zn", "3a", 0, 0, 0], ["Zn", "3a", 0, 0, 0.1112], ["Zn", "3a", 0, 0, 0.2224], ["Zn", "3a", 0, 0, 0.3889], ["Zn", "3a", 0, 0, 0.6112], ["Zn", "3a", 0, 0, 0.8334], ["Se", "3a", 0, 0, 0.0416], ["Se", "3a", 0, 0, 0.1528], ["Se", "3a", 0, 0, 0.264], ["Se", "3a", 0, 0, 0.4306], ["Se", "3a", 0, 0, 0.6528], ["Se", "3a", 0, 0, 0.8751]], "relaxed_in": "r²SCAN", "starting_structure": "a calculated one from the Alexandria database"}, "ground_state": {"method": "r²SCAN", "program": "dft", "energy_above_hull_meV_per_atom": 0, "magnetic_order": "none"}, "notes_on_the_results": {"notes": ["This run failed a check, so its figures are only in these notes, as calculated, and aren't given as values. The route that was found is so long and so high that it says little of the crystal's own polarisation.", "The polarisation came out as 57.7 μC/cm², along +c. The polarisation is the change from the reference, a non-polar structure halfway to the reversed crystal, on the one branch that the Berry phase follows over 11 points of a path from there to the crystal, which are interpolated and not relaxed. It is the charge that this route carries, and one that moves other atoms, or turns whole molecules, can give another size or the opposite sign.", "Relaxed with its symmetry held, the reference has space group R-3m, and came out 127 meV per atom above the crystal.", "With its own axes and origin, it has a = 4.047 Å and c = 60.988 Å, with Zn at 6c (0, 0, 0.1268), Zn at 6c (0, 0, 0.2381), Zn at 6c (0, 0, 0.3491), Se at 6c (0, 0, 0.0835), Se at 6c (0, 0, 0.1949) and Se at 6c (0, 0, 0.3059).", "From the reference to the crystal, the crystal's sites move along the polarisation by Zn1 +1.52, Zn2 +1.53, Zn3 +1.54, Zn4 +0.11, Zn5 +0.11, Zn6 +0.12, Se1 −0.02, Se2 −0.01, Se3 −0.03, Se4 +0.02, Se5 +0.01 and Se6 +0.03 Å, measured from the mean of the Se atoms. The largest shift in any direction is 1.81 Å, of Zn.", "Barrier to reversal: at most 323 meV per atom, at 45% of the way from the crystal to the reference. The points between the two are interpolated and not relaxed, so the hump may be far smaller or absent on a better path, and another route could be easier. Without the hump, the barrier would be the reference's own height.", "Ideal switching field: at most 102 MV/cm, from the path's steepest slope of the energy against the polarisation, with the whole crystal turning over at once. Real crystals switch at far lower fields, by moving the walls between domains, if they don't break down first.", "The path has a gap at every point that was calculated, and the reference's is 2.06 eV.", "Another reference, in space group C2/c, lies 409 meV per atom above the crystal. Its unrelaxed path's barrier is 409 meV per atom. It gives the same polarisation.", "The search found only far references, which take a large shear, or a shift of over 1.2 Å for some atom or 0.56 Å as a root mean square. A real crystal may well not switch by so long a route.", "A path with a barrier of over 300 meV per atom doesn't show that a field could reverse the crystal."]}, "run_times": {"this_property": ["The learned potential PET-OMat, screening of polarisation-switching paths (12 atoms, 5 paths): 30 s on 4 vCPUs (AMD EPYC).", "r²SCAN relaxation, 6 runs (12 atoms): from 7 s (36 k-points, 4 steps) to 21 s (36 k-points, 11 steps) on 16 vCPUs (AMD EPYC), summing to 89 s.", "r²SCAN single point with band energies, 3 runs (12 atoms): from 11 s (36 k-points, bands at 116 k-points) to 18 s (84 k-points, bands at 266 k-points) on 16 vCPUs (AMD EPYC), summing to 41 s.", "r²SCAN single point with band energies (12 atoms, 36 k-points, bands at 15 k-points): 16 s on 4 vCPUs (AMD EPYC).", "r²SCAN single point with Berry-phase polarisation, 19 runs (12 atoms, 6×6×6 k-mesh): 17 to 63 s each on 16 vCPUs, summing to 9.0 min.", "r²SCAN single point with Berry-phase polarisation (12 atoms, 6×6×6 k-mesh): 19 s on 4 vCPUs (AMD EPYC).", "Together these used 3.0 vCPU-hours."]}}